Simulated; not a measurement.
{"formula": "InGaO3", "space_group": "P6_3/mmc", "property": "relaxed structure and ground state", "method": {"name": "HSEsol", "program": "dft", "in_general": "The crystal is relaxed with density functional theory in a plane-wave PAW code, using HSEsol, a hybrid of PBEsol with a quarter of exact exchange at short range, with spin. DFT starts from a learned potential's guess (PET-MAD or PET-OMat) where that lies near the starting structure, and from the starting structure too where the guess goes far. A few collinear magnetic orders are tried wherever a moment survives, and the relaxation keeps the starting symmetry unless such an order lowers it. All this is at 0 K, for perfectly ordered crystals, without zero-point energy, spin–orbit coupling, a Hubbard U or long-range dispersion forces. Here r²SCAN relaxes each crystal first and searches its magnetic orders. HSEsol then relaxes it again on a coarser k-mesh, and its energy is corrected to the usual mesh by the change that r²SCAN shows between the two. In HSE06, where we tested it, that leaves an error of about 2 meV per atom in an insulator, and up to 20 in a metal. Where both functionals give a crystal no moments and a gap of over 0.15 eV, and r²SCAN shows that the coarser mesh displaces its structure, that is corrected in the same way.", "caveats": ["HSEsol keeps HSE06's screening length, which HSE06's authors chose partly by its agreement with 13 solids' measured band gaps, and this crystal may have been among them."]}, "structure": {"cell": {"a": 3.292, "c": 11.94}, "sites": [["In", "2a", 0, 0, 0], ["Ga", "2c", "1/3", "2/3", 0.25], ["O", "2b", 0, 0, 0.25], ["O", "4f", "1/3", "2/3", 0.0872]], "relaxed_in": "HSEsol", "starting_structure": "a measured one from the Crystallography Open Database", "before_relaxation": {"space_group": "P6_3/mmc", "cell": {"a": 3.31, "c": 12.039}, "sites": [["In", "2a", 0, 0, 0], ["Ga", "2c", "1/3", "2/3", 0.25], ["O", "2b", 0, 0, 0.25], ["O", "4f", "1/3", "2/3", 0.0861]]}}, "values": {"volume_Å3_per_atom": 11.21, "density_g_per_cm3": 6.89, "formation_energy_eV_per_atom": -1.886, "band_gap_eV": 3.4, "least_direct_gap_eV": 3.65, "magnetic_order": "none"}, "measured": ["Measured at an unlisted temperature: a = 3.310 Å and c = 12.039 Å (Shannon and Prewitt, Journal of Inorganic and Nuclear Chemistry 30, 1389, 1968; COD 4031807). The relaxed volume is 1.9% smaller. In the measured cell, the relaxed fractional coordinates put every atom within 0.02 Å of its measured place."], "notes_on_the_results": {"notes": ["Relaxed InGaO₃: space group P6_3/mmc, 10 atoms in the primitive cell, 11.21 Å³ per atom, 6.89 g/cm³", "Neighbours: In has 6 O at 2.17 Å [InO₆ octahedron, angles 81 to 99°]. Ga has 5 O (3 at 1.90 and 2 at 1.94 Å) [GaO₅ trigonal bipyramid]. O1 has 3 Ga at 1.90 Å. O2 has 1 Ga at 1.94 Å and 3 In at 2.17 Å. The shortest In–In distance is 3.29 Å, Ga–Ga 3.29 Å and In–Ga 3.54 Å.", "Formation energy: −1.886 eV per atom, from tetragonal In (space group I4/mmm), α-Ga (space group Cmce) and O₂ molecules.", "Magnetism: no moments.", "r²SCAN had relaxed the crystal to 11.50 Å³ per atom.", "Band gap (HSEsol): 3.40 eV, indirect, from a point near k = (0.24, 0, 0) to Γ. The least direct gap is 3.65 eV, at Γ. On this structure r²SCAN's gap is 2.44 eV, and its least direct gap is 2.69 eV. Here k is in the reciprocal axes of the conventional cell."]}, "run_times": {"this_calculation": ["r²SCAN single point, 4 runs (10 atoms): from 3 s (363 k-points) to 12 s (484 k-points) on 4 vCPUs, summing to 27 s.", "r²SCAN relaxation (10 atoms, 98 k-points, 5 steps): 6 s on 4 vCPUs (AMD EPYC 9R45).", "HSEsol relaxation (10 atoms, 72 k-points, 5 steps): 97 s on 16 vCPUs (AMD EPYC).", "r²SCAN single point with band energies, 2 runs (10 atoms, 98 k-points): 5 s (bands at 13 k-points) and 17 s (bands at 79 k-points) on 4 vCPUs (AMD EPYC).", "HSEsol single point with band energies (10 atoms, 98 k-points, bands at 3 k-points): 32 s on 16 vCPUs (Intel Xeon).", "Together these used 38 vCPU-minutes."]}}